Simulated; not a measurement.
{"formula": "CuTa4Te4Se4", "space_group": "F-43m", "property": "optical response and colour of a metal", "method": {"name": "r²SCAN", "program": "dft", "known_error": "In our tests on 21 metals, its reflectance near 633 nm missed the measured one by 4 percentage points in the median, but by 19 to 28 in copper, TiN and AuAl₂, and in an earlier test by 38 in VN."}, "notes": ["The spectrum is that of independent particles, without local fields or spin–orbit coupling. The free electrons' damping isn't calculated, but taken as 0.1 eV. The transitions between bands are smeared by 0.1 eV, and their lifetimes, which would smooth peaks and dips, are left out.", "A reflectance is a flat surface's at normal incidence, and the colour is that of its mirror reflection in daylight. They and ε are means over polarisations. The film is free-standing and has that mean ε, and the sunlight is AM1.5G. The sphere is far smaller than the wavelength, and a value for a range is a mean over photon energy. The dip is the lowest clear local minimum from 390 to 750 nm, and its place is only rough.", "The lowest plasmon is taken as the first energy at which ε₁ rises through zero with an ε₂ under 2, or under 5 if that zero is sharp. The strongest peak of energy loss can lie far higher."], "structure": {"cell": {"a": 10.855}, "sites": [["Cu", "4a", 0, 0, 0], ["Ta", "16e", 0.4006, 0.4006, 0.4006], ["Te", "16e", 0.1336, 0.1336, 0.1336], ["Se", "16e", 0.6308, 0.6308, 0.6308]], "relaxed_in": "r²SCAN", "starting_structure": "a guess, made by putting other elements into another crystal's structure, and relaxing or resizing it with learned potentials"}, "values": {"unscreened_plasma_energy_of_free_electrons_eV": 1.76, "lowest_plasmon_eV": 1.45, "interband_onset_eV": null, "width_of_clear_window_above_plasmon_eV": 0.0, "reflectance_percent": {"450 nm": 32, "550 nm": 27, "633 nm": 30, "650 nm": 31}, "permittivity_at_633_nm": {"ε1": 7.3, "ε2": 6.9}, "dip_in_reflectance": {"wavelength_nm": 500, "reflectance_percent": 23}, "interband_ε2": {"0.5 eV": 11, "0.75 eV": 22, "1 eV": 23, "1.25 eV": 12, "1.5 eV": 2.6, "2 eV": 6.7, "3 eV": 7.9, "5 eV": 6.9}, "colour_CIELAB": {"L*": 59, "a*": 8, "b*": -5, "C*": 9}, "sunlight_absorbed_by_an_opaque_piece_percent": 65, "daylight_through_a_10_nm_film_percent": 56, "absorption_of_a_small_sphere_in_water_um2_per_um3": {"400 to 700 nm": 8.0, "700 to 1350 nm": 9.8}, "mean_interband_ε2_from_800_to_2500_nm": 15}, "ground_state": {"method": "r²SCAN", "program": "dft", "energy_above_hull_meV_per_atom": 15, "magnetic_order": "none"}, "notes_on_the_results": {"notes": ["The mean ε₁ first rises through zero at 0.50 eV, but with an ε₂ of 13 that is too damped to count as a plasmon. The lowest zero that is sharp, or has little loss, is the plasmon at 1.45 eV.", "Up to 8 eV, the mean ε₂ of the transitions between bands has local peaks of 23 at 0.9 eV, 6.7 at 2.0 eV, 10 at 3.7 eV and 13 at 6.2 eV. It is already over 1 at 0.3 eV, the lowest energy that is looked at, so no onset is given. It is over 1 at the plasmon, so no clear window, in which it would stay under 1, opens there.", "Between 0.5 and 5 eV, a small sphere of it in water absorbs with its most prominent peak at 1.40 eV, where its cross-section for each volume is 28 μm² per μm³ and ε is −1.7 + 4.7i. The sphere's plasmon needs ε₁ near −3.5 and a small ε₂.", "The remaining notes are on the crystal's structure and ground state.", "Spin–orbit coupling takes the ground state's density of states at the Fermi level from 0.62 to 0.49 per eV per atom."]}, "run_times": {"this_property": ["r²SCAN single point with independent-particle optics (13 atoms, 6×6×6 k-mesh, 209 bands, k·p interpolation between the k-points): 1.7 min on 4 vCPUs (AMD EPYC)."]}}